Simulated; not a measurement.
{"formula": "C7H6AgNO2", "space_group": "Pna2_1", "property": "band gap under pressure", "method": {"name": "r²SCAN+rVV10, from cells of slightly less and more volume with the shape and atoms relaxed, at 0 K", "program": "dft", "known_error": "In our tests of r²SCAN on nine mostly stiff crystals without moments, the gap's dE/d ln V was on average 1.0 eV from the measured one and its dE/dP 7 meV per GPa, though a soft crystal's error per GPa can be many times that."}, "notes": ["Its molecules, chains or layers are only weakly bound to one another, so the modulus, and any slope per GPa, is rough.", "The remaining notes are on the crystal's structure and ground state.", "r²SCAN+rVV10 puts Cu's and Ag's filled d levels too high, so such a compound's gap is typically 0.6 to 1.1 eV too narrow, and can close."], "caution": "Some of these results are doubtful; see the notes after them.", "values": {"gap_slope_with_pressure_meV_per_GPa": -72.2, "gap_slope_with_log_volume_eV": 1.21, "least_direct_gap_slope_with_log_volume_eV": 0.9, "hydrostatic_bulk_modulus_GPa": 16.8}, "structure": {"cell": {"a": 5.838, "b": 23.654, "c": 4.854}, "sites": [["Ag", "4a", 0.2099, 0.2329, 0.025], ["C", "4a", 0.015, 0.0958, 0.0796], ["C", "4a", 0.0478, 0.8656, 0.7838], ["C", "4a", 0.0928, 0.4144, 0.3336], ["C", "4a", 0.1327, 0.9474, 0.5035], ["C", "4a", 0.1541, 0.3309, 0.6346], ["C", "4a", 0.1547, 0.4527, 0.1314], ["C", "4a", 0.237, 0.3702, 0.413], ["O", "4a", 0.036, 0.6603, 0.2424], ["O", "4a", 0.2145, 0.7893, 0.1972], ["N", "4a", 0.109, 0.1782, 0.3551], ["H", "4a", 0.0338, 0.2023, 0.5058], ["H", "4a", 0.0704, 0.5815, 0.9383], ["H", "4a", 0.0374, 0.486, 0.0723], ["H", "4a", 0.0821, 0.9767, 0.3428], ["H", "4a", 0.1795, 0.1011, 0.9782], ["H", "4a", 0.2567, 0.1622, 0.4386]], "relaxed_in": "r²SCAN+rVV10", "starting_structure": "a measured one from the Crystallography Open Database"}, "ground_state": {"method": "r²SCAN+rVV10", "program": "dft", "energy_above_hull_meV_per_atom": 203, "band_gap_eV": 2.66, "magnetic_order": "none"}, "notes_on_the_results": {"notes": ["With 2% less and more volume (steps of 0.02 in ln V), and the shape and atoms relaxed, the pressure changes by +0.37 and −0.30 GPa, which is a bulk modulus of 16.8 GPa. Each 1% of volume changes a by 0.21%, b by 0.49% and c by 0.31%.", "The r²SCAN+rVV10 gap changes by −27 meV when squeezed and by +21 meV when stretched, so dE/d ln V is 1.21 eV and dE/dP is −72.2 meV per GPa.", "The least direct gap changes by −18 meV when squeezed and by +18 meV when stretched, so its dE/d ln V is 0.90 eV and its dE/dP is −53.5 meV per GPa.", "A slope of under 1 eV in the volume is within the method's error, so even its sign is unsure.", "The remaining notes are on the crystal's structure and ground state.", "Its volume ends 5% smaller than in the measured structure from which it began. The calculation leaves out thermal and zero-point expansion."]}, "run_times": {"this_property": ["r²SCAN+rVV10 relaxation in a fixed cell, 8 runs (68 atoms, 60 k-points): from 49 s (1 step) to 4.2 min (5 steps) on 16 vCPUs, summing to 18 min.", "r²SCAN+rVV10 single point with band energies, 3 runs (68 atoms, 18 k-points): from 52 s (bands at 37 k-points) to 63 s (bands at 38 k-points) on 16 vCPUs (Intel Xeon), summing to 3.0 min.", "Together these used 5.7 vCPU-hours."]}}